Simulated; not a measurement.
{"formula": "Rb2YNpO6", "space_group": "Fm-3m", "property": "relaxed structure and formation energy", "method": {"name": "r²SCAN", "program": "dft", "known_error": "On compounds of Pa to Cm in our tests, with or without rVV10, it missed over 50 measured formation enthalpies by 0.07 to 0.08 eV per atom and 147 volumes by 2.2% on average."}, "notes": ["A learned potential took the relaxation's first steps, and DFT finished it. No distortion of lower symmetry was looked for, except any that an order of spins or orbitals brings, so the crystal may be unstable against one.", "The values with spin–orbit coupling rest on a further run, with no atom moved. All the others leave it out. With Pa to Cm we haven't tested the coupling's effect on the formation energy against measurement, and it can differ much between functionals and between programs.", "The hull is built from a list of measured and predicted phases of these elements, in the same method. Most of those were relaxed by a learned potential and then loosely by DFT, which in a few left the potential's cell as it was.", "In our tests the cohesive energies of 22 transition metals missed by 0.4 eV per atom on average, and a compound carries its elements' errors in proportion.", "In our tests the cohesive energies of Th to Cm missed by up to 1 eV per atom.", "The formation energy is relative to bcc Rb, hcp Y (ferromagnetic in r²SCAN, unlike the real metal; the moments lower that metal by about 40 meV per Y atom), α-Np and O₂ molecules.", "Our list of phases has no other structure of this formula, so none was compared.", "Neptunium has no stable isotope, so this crystal is radioactive.", "Where empty 5f levels set the gap, that in r²SCAN can be far narrower than a hybrid functional's, and we haven't tested it against measurement.", "With spin–orbit coupling a gap in r²SCAN is usually too narrow, so it needn't be nearer the real one than the gap without."], "structure": {"cell": {"a": 8.598}, "sites": [["Rb", "8c", 0.25, 0.25, 0.25], ["Y", "4a", 0, 0, 0], ["Np", "4b", 0.5, 0.5, 0.5], ["O", "24e", 0.2647, 0, 0]], "relaxed_in": "r²SCAN", "before_relaxation": {"source": "a calculated one from the Alexandria database", "space_group": "Fm-3m", "cell": {"a": 8.687}, "sites": [["Rb", "8c", 0.25, 0.25, 0.25], ["Y", "4a", 0, 0, 0], ["Np", "4b", 0.5, 0.5, 0.5], ["O", "24e", 0.2649, 0, 0]]}}, "values": {"formation_energy_eV_per_atom": -2.85, "energy_above_hull_meV_per_atom": 21, "cohesive_energy_eV_per_atom": 5.55, "band_gap_eV": 1.38, "gap_is_direct": false, "least_direct_gap_eV": 1.4, "density_g_per_cm3": 6.2, "volume_Å3_per_atom": 15.89, "magnetic_order": "none", "formation_energy_with_spin_orbit_eV_per_atom": -2.892, "band_gap_with_spin_orbit_eV": 1.07, "least_direct_gap_with_spin_orbit_eV": 1.08, "dimensions_of_bonding": 3, "is_polar": false, "nearest_neighbours_Å": {"Np–O": 2.02, "Y–O": 2.28, "Rb–O": 3.04}, "neighbours": {"Rb": "12 O at 3.04 Å [RbO₁₂ cuboctahedron]", "Y": "6 O at 2.28 Å [YO₆ octahedron]", "Np": "6 O at 2.02 Å [NpO₆ octahedron]", "O": "1 Np at 2.02 Å, 1 Y at 2.28 Å and 4 Rb at 3.04 Å"}, "shortest_distances_of_other_pairs_Å": {"Rb–Y": 3.72, "Rb–Np": 3.72}, "lowest_mixture_of_other_formulas": [{"formula": "Rb2NpO4", "space_group": "I4/mmm", "share_of_atoms": 0.583, "formation_energy_eV_per_atom": -2.708, "structure_is_from": "the Materials Project"}, {"formula": "Y6NpO12", "space_group": "R-3", "share_of_atoms": 0.317, "formation_energy_eV_per_atom": -3.783, "structure_is_by_analogy": true}, {"formula": "RbO2", "space_group": "Immm", "share_of_atoms": 0.1, "formation_energy_eV_per_atom": -0.936, "structure_is_by_analogy": true}], "energy_above_that_mixture_meV_per_atom": 21}, "notes_on_the_results": {"notes": ["Through its 6 O, Y shares corners with 6 Np. Through its 6 O, Np shares corners with 6 Y. That count leaves out Rb.", "The relaxed crystal is itself among the listed phases, one from Alexandria.", "No moments survive from a start with parallel spins.", "The band gap is indirect, from a point near k = (0.98, 0.36, 0) to Γ. The least direct gap lies at a point near k = (0.86, 0.38, 0). Here k is in the reciprocal axes of the conventional cell."]}, "run_times": {"relaxation_and_ground_state": ["The learned potential PET-OMat, first guess at the structure, which DFT may not use (10 atoms): 10 s on 4 vCPUs (AMD EPYC).", "r²SCAN single point, 4 runs (10 atoms): from 5 s (4×4×4 k-mesh) to 31 s (4×4×4 k-mesh, spin-polarised) on 4 vCPUs (Intel Xeon), summing to 64 s.", "r²SCAN relaxation (10 atoms, 4×4×4 k-mesh, 4 steps): 13 s on 4 vCPUs (Intel Xeon).", "r²SCAN single point with band energies, 3 runs (10 atoms, 4×4×4 k-mesh): from 7 s (bands at 20 k-points) to 8 s (bands at 21 k-points) on 4 vCPUs (Intel Xeon), summing to 23 s.", "r²SCAN+SOC single point with band energies (10 atoms, 4×4×4 k-mesh, bands at 10 k-points): 43 s on 4 vCPUs (Intel Xeon).", "r²SCAN+SOC single point with band energies (10 atoms, 4×4×4 k-mesh, with a search for the band edges over many further k-points): 36 s on 16 vCPUs (Intel Xeon).", "Together these used 20 vCPU-minutes."]}}